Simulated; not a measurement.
{"formula": "Y2AlSn", "space_group": "P2_1/m", "property": "Mössbauer parameters", "of": {"nucleus": "119Sn"}, "method": {"name": "r²SCAN", "program": "dft", "known_error": "In our tests its isomer shifts missed 27 measured ones by 0.12 mm/s on average, and its splittings were typically a quarter off, and too large for tin(II)."}, "notes": ["The parameters are for atoms at rest. Velocities are for the γ ray of 23.87 keV. The splitting has the sign of eQVzz, for the excited level's tabulated quadrupole moment Q of −132 mb (Stone, IAEA, INDC(NDS)-0833, 2021).", "The isomer shift is against CaSnO₃ or SnO₂, from the density at the nucleus by a straight line that is fitted to the measured shifts of 27 sites. How well it ranks similar crystals hasn't been tested.", "Spin–orbit coupling is left out, which can move the gradients at and beside Sn. In our tests it moved some heavy elements' by next to nothing, and Bi's in Bi₂Se₃ by over half."], "values": {"sites": {"Sn": {"isomer_shift_mm_per_s": 1.76, "quadrupole_splitting_mm_per_s": 0.39, "Vzz_1e21_V_per_m2": -4.5, "asymmetry": 0.45, "Vzz_axis": "at 88° to its shortest bond (to Al)"}}}, "structure": {"cell": {"a": 6.037, "b": 4.18, "c": 8.774, "beta": 107.6}, "sites": [["Y", "2e", 0.2008, 0.25, 0.428], ["Y", "2e", 0.7149, 0.25, 0.9333], ["Al", "2e", 0.1286, 0.25, 0.7903], ["Sn", "2e", 0.6275, 0.25, 0.2901]], "relaxed_in": "r²SCAN", "starting_structure": "a calculated one from the Alexandria database"}, "ground_state": {"method": "r²SCAN", "program": "dft", "energy_above_hull_meV_per_atom": 58, "magnetic_order": "none"}, "notes_on_the_results": {"notes": ["By Löwdin's projections, Sn's valence shell holds 1.27 s and 3.16 p electrons, of which the p orbital along the axis of Vzz holds 1.12 electrons, and the two across it 1.02 each on average. These counts move charge from anions to cations, so they compare only between sites with like neighbours, and to about 0.03 electron. In our tests an imbalance of under 0.2 electron followed the gradient poorly. In a few test crystals an s electron was worth about +3.6 mm/s of shift, and a p electron −0.4."]}, "run_times": {"this_property": ["r²SCAN single point with electric field gradients, 2 runs (8 atoms): 12 s (864 k-points) and 14 s (1,848 k-points) on 16 vCPUs (AMD EPYC).", "r²SCAN single point (8 atoms, 420 k-points): 6 s on 16 vCPUs (AMD EPYC).", "Together these used 8.5 vCPU-minutes."]}}